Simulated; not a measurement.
{"formula": "Pd5AgP", "space_group": "P4/mmm", "property": "vacancy", "of": {"defect": "Pd vacancy", "site": ["Pd", "1a", 0, 0, 0], "charge": 0}, "method": {"name": "r²SCAN supercell, relaxed in a fixed cell", "program": "dft", "known_error": "In 25 pure metals the vacancy's energy was 0.3 eV from the measured one on average and up to 1.1 eV off; no alloy or metallic compound was checked, and of magnetic compounds only two oxides, whose O vacancies were 0.3 and 0.9 eV too high."}, "notes": ["It is in a supercell of 56 atoms that repeats every 10.5 Å.", "In the compound the chemical potential of Pd is at most its element's, and wherever it is lower, the vacancy costs less by as much.", "An element's sites are numbered in the order in which the structure lists them."], "values": {"formation_energy_with_its_atom_put_in_its_element_eV": 1.06, "the_same_with_no_atom_moved_eV": 1.12, "element_as": "fcc Pd (space group Fm-3m, ferromagnetic in r²SCAN, unlike the real metal; the moments lower that metal by about 10 meV per Pd atom)", "change_of_net_moment_muB": 0.0}, "structure": {"cell": {"a": 3.931, "c": 6.917}, "sites": [["Pd", "1a", 0, 0, 0], ["Pd", "4i", 0, 0.5, 0.2992], ["Ag", "1c", 0.5, 0.5, 0], ["P", "1b", 0, 0, 0.5]], "relaxed_in": "r²SCAN", "starting_structure": "a calculated one from the Materials Project"}, "ground_state": {"method": "r²SCAN", "program": "dft", "energy_above_hull_meV_per_atom": 6, "magnetic_order": "none"}, "notes_on_the_results": {"notes": ["Of the sites that DFT relaxed, the cheapest is Pd1.", "Relaxing moves the nearest atoms: 4 Ag by 0.08 Å inwards; 8 Pd by under 0.01 Å.", "A learned potential (PET-OMat) gave DFT its first guesses, and found no other low minimum by pushing the atoms around this vacancy. Also relaxed: Pd2, 0.09 eV higher (its largest move is Pd's 0.20 Å)."]}, "run_times": {"this_property": ["The learned potential PET-OMat, relaxations of a supercell with a vacancy (55 atoms, 2 defect positions): 32 s on 16 vCPUs (AMD EPYC).", "r²SCAN relaxation in a fixed cell, 3 runs (16 k-points): from 11 s (56 atoms, 4 steps) to 50 s (55 atoms, 4 steps) on 16 vCPUs, summing to 81 s.", "r²SCAN single point, 7 runs (55 atoms): from 16 s (16 k-points, spin-polarised) to 2.0 min (192 k-points) on 16 vCPUs, summing to 5.6 min.", "r²SCAN single point, 3 runs: from 6 s (7 atoms, 128 k-points) to 42 s (55 atoms, 16 k-points) on 4 vCPUs (Intel Xeon), summing to 66 s.", "Together these used 2.1 vCPU-hours.", "Its runs, timed or not, include those on the perfect crystal, but not any shared ones behind its element's energy."]}}